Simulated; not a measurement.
{"formula": "Ba3CaTe4", "space_group": "P2/c", "property": "electric field gradients and quadrupole couplings", "method": {"name": "r²SCAN+rVV10", "program": "dft", "known_error": "In our tests on 74 crystals, 83 quadrupole couplings of various elements lay typically 10% from the measured ones, and within 25% four times in five, though small ones can be far off."}, "notes": ["The gradients are for atoms at rest. Vzz is the tensor's principal value of largest size. A coupling is the size of eQVzz/h, for the isotope's tabulated quadrupole moment Q (Stone, IAEA, INDC(NDS)-0833, 2021). A site's number counts its element's sites in the structure's order.", "Spin–orbit coupling is left out, which can move the gradients at and beside Te. In our tests it moved some heavy elements' by next to nothing, and Bi's in Bi₂Se₃ by over half.", "The remaining notes are on the crystal's structure and ground state.", "The gap in r²SCAN+rVV10 is typically 20 to 30% too narrow, by our tests.", "With spin–orbit coupling a gap in r²SCAN+rVV10 is usually too narrow, so it needn't be nearer the real one than the gap without."], "caution": "Some of these results are doubtful; see the notes after them.", "structure": {"cell": {"a": 8.405, "b": 9.714, "c": 8.397, "beta": 109.51}, "sites": [["Ba", "2e", 0, 0.1229, 0.25], ["Ba", "2e", 0, 0.6278, 0.25], ["Ba", "2f", 0.5, 0.3727, 0.25], ["Ca", "2f", 0.5, 0.8784, 0.25], ["Te", "4g", 0.2574, 0.3654, 0.51], ["Te", "4g", 0.2686, 0.1156, 0.9981]], "relaxed_in": "r²SCAN+rVV10", "starting_structure": "a calculated one from the Alexandria database"}, "values": {"sites": {"Ba1": {"Vzz_1e21_V_per_m2": 4.79, "asymmetry": 0.49, "Vzz_axis": "towards a neighbouring Te", "isotope": "137Ba", "quadrupole_coupling_size_MHz": 27.3, "highest_NQR_line_MHz": 14.2}, "Ba2": {"Vzz_1e21_V_per_m2": -4.86, "asymmetry": 0.05, "Vzz_axis": "towards a neighbouring Te", "isotope": "137Ba", "quadrupole_coupling_size_MHz": 27.7, "highest_NQR_line_MHz": 13.9}, "Ba3": {"Vzz_1e21_V_per_m2": 1.5, "asymmetry": 0.8, "Vzz_axis": "at 57° to its shortest bond (to Te)", "isotope": "137Ba", "quadrupole_coupling_size_MHz": 8.59, "highest_NQR_line_MHz": 4.73}, "Ca": {"Vzz_1e21_V_per_m2": -0.23, "asymmetry": 0.16, "isotope": "43Ca", "quadrupole_coupling_size_MHz": 0.231, "highest_NQR_line_MHz": 0.049}, "Te1": {"Vzz_1e21_V_per_m2": 6.29, "asymmetry": 0.06}, "Te2": {"Vzz_1e21_V_per_m2": -6.3, "asymmetry": 0.18}}}, "ground_state": {"method": "r²SCAN+rVV10", "program": "dft", "energy_above_hull_meV_per_atom": 31, "magnetic_order": "none"}, "notes_on_the_results": {"notes": ["Where the asymmetry is near 1, Vzz's sign and axis say little."]}, "run_times": {"this_property": ["r²SCAN+rVV10 single point with electric field gradients (16 atoms, 60 k-points): 14 s on 16 vCPUs (AMD EPYC)."]}}